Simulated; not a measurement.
{"formula": "CrNiRh6", "space_group": "P4/mmm", "property": "orbital make-up of the electronic states", "method": {"name": "r²SCAN, with Löwdin's projections of the states", "program": "our DFT code", "known_error": "In our tests on 61 crystals, our DFT code and VASP agreed within 0.05 eV on a centre and 1 point on a share nine times in ten, but another choice of orbitals often changes a share by 10 to 60% of itself, and typically moves a centre by 0.1 eV, or by 0.3 for an early metal's d and 0.7 for a metal's p."}, "notes": ["Our DFT code projects the states on free atoms' orbitals, made orthogonal by Löwdin's method, and our own script averages over energy, so counts and shares are approximate.", "A shell's centre is the mean energy of the middle 80% of its filled states, over all its element's atoms, and its marks are the means around their 10% and 90% points. Its count includes its share of the bonds, so a formally empty shell has one too.", "Energies are from the Fermi level, and states are counted down to −12 eV, or −17 for Cr 3d. A shell may have gaps between its marks, so its centre is a mean and needn't be a level. Weight in a distant band can pull a mark far out, and the centre too.", "Densities of states are of both spins, and are converged to about 5%, except beside narrow peaks and in dips. Those at the Fermi level are averaged over about 0.1 eV, so beside a steep edge they take in its tail.", "The rest of the states lies in shells that aren't named, such as most elements' outer s, or in no orbital, as between the atoms. Most metals' empty p shells aren't projected on, so their neighbours' counts and shares take in part of that weight.", "The remaining notes are on the crystal's structure and ground state.", "r²SCAN puts the magnetic metals Cr, Fe and Co too low in energy beside many of their compounds, so one that has been made can seem unstable, most of all where that element is among its competing phases.", "r²SCAN can give a metal moments that are too large, or that the real one lacks, and can choose the wrong order."], "structure": {"cell": {"a": 3.762, "c": 7.529}, "sites": [["Cr", "1a", 0, 0, 0], ["Ni", "1b", 0, 0, 0.5], ["Rh", "1c", 0.5, 0.5, 0], ["Rh", "1d", 0.5, 0.5, 0.5], ["Rh", "4i", 0, 0.5, 0.2511]], "relaxed_in": "r²SCAN", "starting_structure": "a calculated one from the Alexandria database"}, "values": {"filled_shells": {"Cr 3d": {"electrons_per_atom": 4.9, "centre_eV": -2.39, "lower_mark_eV": -5.0, "upper_mark_eV": -0.6}, "Ni 3d": {"electrons_per_atom": 8.7, "centre_eV": -2.18, "lower_mark_eV": -4.3, "upper_mark_eV": -0.7}, "Rh 4d": {"electrons_per_atom": 8.2, "centre_eV": -3.09, "lower_mark_eV": -5.3, "upper_mark_eV": -0.8}}, "states_at_the_fermi_level_per_eV_per_atom": 0.92, "mean_states_per_eV_per_atom_in_ranges_from_the_fermi_level": {"−1.5 to 0 eV": 1.37, "−0.3 to 0 eV": 0.96, "0 to 0.3 eV": 1.02, "0 to 1.5 eV": 0.93}, "shares_at_the_fermi_level_percent": {"Rh 4d": 71, "Ni 3d": 13, "Cr 3d": 8, "the rest": 8}, "states_at_the_fermi_level_per_eV_per_atom_of_its_element": {"Cr 3d": 0.62, "Ni 3d": 0.93, "Rh 4d": 0.88}}, "ground_state": {"method": "r²SCAN", "program": "our DFT code", "energy_above_hull_meV_per_atom": 9, "magnetic_order": "ferrimagnetic"}, "notes_on_the_results": {"notes": ["Within 1.5 eV of the Fermi level the density of states, per eV and atom and averaged over about 0.1 eV, is highest (1.74) at −1.40 eV. Within 1.5 eV of the Fermi level it is lowest (0.25) at the upper end of that range."]}, "run_times": {"this_property": ["Our DFT code, r²SCAN single point with density of states (8 atoms, 500 k-points, 2,916-point k-mesh for the density of states, spin-polarised): 46 s on 16 vCPUs (AMD EPYC)."]}}